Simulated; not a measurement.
{"formula": "Cs3Pb2CeSe6", "space_group": "C2/m", "property": "Bader charges", "method": {"name": "r²SCAN+rVV10, with Bader's analysis of the density", "program": "our DFT code", "known_error": "In our tests on over 100 crystals, our DFT code's and VASP's mean charges of an element differed by 0.01 e in the median, and by about 0.3 e at most, in perchlorates, where our DFT code's match a calculation with all the electrons."}, "notes": ["A Bader charge is not an oxidation state: in a salt it's usually smaller, and in an alloy it also counts how the atoms share the space.", "Our own script averages the atoms' charges, and gives any maximum of the density on a bond between two like atoms of a non-metal or metalloid to those atoms.", "Electrons between the atoms, as in an electride, count as an atom's unless the density has a maximum there.", "The values leave out spin–orbit coupling.", "The remaining notes are on the crystal's structure and ground state.", "r²SCAN leaves the 4f electron of trivalent Ce at the Fermi level, which can make an insulator a metal. A partly filled 4f shell has several states in r²SCAN, and a calculation can end in one that is up to 0.1 eV per atom above the lowest."], "structure": {"cell": {"a": 7.55, "b": 13.059, "c": 8.658, "beta": 106.74}, "sites": [["Cs", "2a", 0, 0, 0], ["Cs", "4g", 0, 0.3256, 0], ["Pb", "4h", 0, 0.1657, 0.5], ["Ce", "2d", 0, 0.5, 0.5], ["Se", "4i", 0.2483, 0, 0.6947], ["Se", "8j", 0.222, 0.3413, 0.6908]], "relaxed_in": "r²SCAN+rVV10", "starting_structure": "a calculated one from the Alexandria database"}, "values": {"mean_charges_e": {"Cs": 0.77, "Pb": 0.99, "Ce": 1.86, "Se": -1.02}, "mean_basin_volumes_Å3": {"Cs": 38.2, "Pb": 25.5, "Ce": 19.9, "Se": 37.2}}, "ground_state": {"method": "r²SCAN+rVV10", "program": "our DFT code", "energy_above_hull_meV_per_atom": 45, "magnetic_order": "none"}, "notes_on_the_results": {"notes": ["The remaining notes are on the crystal's structure and ground state.", "The ground state's Fermi level lies about 0.2 eV below a gap of about 0.7 eV, with 1 hole between them for every 12 atoms."]}, "run_times": {"this_property": ["Our DFT code, r²SCAN+rVV10 single point with Bader charges (12 atoms, 245 k-points): 1.8 min on 16 vCPUs (Intel Xeon)."]}}